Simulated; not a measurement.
{"formula": "Ba3Ga4O9", "space_group": "P-1", "property": "Seebeck coefficient against doping and temperature", "of": {"carriers": "electrons"}, "method": {"name": "Boltzmann equation at a constant relaxation time, on r²SCAN's bands with spin–orbit coupling", "program": "The DFT code and BoltzTraP2 26.3.1", "known_error": "In our only tests with gaps over 1 eV in r²SCAN, on three oxides and TiCoSb, whose gaps reach 2.2 eV, it fell short of all 14 measured coefficients, typically by a third. Our checks add no k-points between the lines that a note describes, so a value can occasionally be off by several times what they show, above all where many bands cross near an edge, as in a supercell."}, "notes": ["Each mass is that of one parabolic band with as many electrons and the same conductivity or Seebeck coefficient.", "The values without an axis are for grains of all orientations side by side. In so low a symmetry the axes are the conductivity's principal ones, which are found anew at each doping and temperature.", "While one sign of carrier conducts, the coefficient depends on how the relaxation time changes with energy, and not on its length. The second set of values has scattering in proportion to the density of states, which in doped crystals missed measurements by more, nearly always falling short, and sometimes had the wrong sign.", "The highest power factor is sought among the dopings of 10¹⁷ to 10²¹ per cm³ that give the coefficient the carriers' own sign, and leave the Fermi level within 0.5 eV of the gap.", "Doping only moves the Fermi level in the static crystal's bands, which is crude at 10²¹ per cm³. Phonon drag and polarons are left out, and whether the crystal can be so doped or so heated isn't calculated.", "The remaining notes are on the crystal's structure and ground state.", "The gap in r²SCAN is typically 20 to 30% too narrow, by our tests."], "caution": "Some of these results are doubtful; see the notes after them.", "values": {"net_doping_per_cm3": [1e+18, 1e+19, 1e+20, 1e+21], "seebeck_coefficient_microvolt_per_K": {"300 K": [-372, -184, -55, null], "600 K": [-462, -268, -103, null], "900 K": [-516, -320, -142, null]}, "seebeck_coefficient_with_scattering_by_density_of_states_microvolt_per_K": {"300 K": [-327, -145, -33, null], "600 K": [-414, -222, -68, null], "900 K": [-466, -270, -99, null]}, "seebeck_coefficient_by_axis_microvolt_per_K": {"best conducting": {"300 K": [-372, -184, -55, null], "600 K": [-462, -268, -103, null], "900 K": [-516, -320, -142, null]}, "second": {"300 K": [-372, -184, -54, null], "600 K": [-462, -268, -103, null], "900 K": [-516, -319, -141, null]}, "third": {"300 K": [-372, -184, -54, null], "600 K": [-462, -268, -102, null], "900 K": [-515, -319, -141, null]}}, "conductivity_over_relaxation_time_1e18_per_ohm_m_s": {"300 K": [0.071, 0.71, 6.7, null], "600 K": [0.069, 0.69, 6.5, null], "900 K": [0.067, 0.67, 6.4, null]}, "conductivity_over_relaxation_time_by_axis_1e18_per_ohm_m_s": {"best conducting": {"300 K": [0.075, 0.75, 7.1, null], "600 K": [0.073, 0.73, 6.9, null], "900 K": [0.071, 0.71, 6.8, null]}, "second": {"300 K": [0.071, 0.7, 6.6, null], "600 K": [0.069, 0.68, 6.5, null], "900 K": [0.066, 0.66, 6.3, null]}, "third": {"300 K": [0.068, 0.67, 6.3, null], "600 K": [0.066, 0.65, 6.2, null], "900 K": [0.063, 0.63, 6.0, null]}}, "fermi_level_above_the_conduction_band_bottom_eV": {"300 K": [-0.04, 0.03, 0.19, null], "600 K": [-0.15, -0.02, 0.18, null], "900 K": [-0.27, -0.08, 0.16, null]}, "conductivity_mass_in_electron_masses": {"300 K": [0.4, 0.4, 0.42, null], "600 K": [0.41, 0.41, 0.43, null], "900 K": [0.42, 0.42, 0.44, null]}, "seebeck_mass_in_electron_masses": {"300 K": [0.39, 0.39, 0.4, null], "600 K": [0.39, 0.39, 0.4, null], "900 K": [0.4, 0.4, 0.4, null]}, "highest_power_factor_over_relaxation_time_1e10_W_per_m_K2_s": {"300 K": 2.6, "600 K": 7.1, "900 K": 13}, "doping_at_that_power_factor_per_cm3": {"300 K": 2e+19, "600 K": 6e+19, "900 K": 1e+20}, "seebeck_coefficient_at_that_power_factor_microvolt_per_K": {"300 K": -131, "600 K": -133, "900 K": -136}, "gap_of_these_bands_eV": 3.61}, "structure": {"cell": {"a": 7.036, "b": 8.292, "c": 9.959, "alpha": 85.29, "beta": 73.96, "gamma": 73.74}, "sites": [["Ba", "2i", 0.053, 0.0558, 0.1884], ["Ba", "2i", 0.1789, 0.5629, 0.1584], ["Ba", "2i", 0.2962, 0.2181, 0.4654], ["Ga", "2i", 0.2592, 0.7321, 0.433], ["Ga", "2i", 0.3325, 0.5581, 0.7288], ["Ga", "2i", 0.407, 0.1803, 0.8032], ["Ga", "2i", 0.4356, 0.8171, 0.9127], ["O", "2i", 0.0348, 0.7996, 0.3651], ["O", "2i", 0.1925, 0.7173, 0.6246], ["O", "2i", 0.2211, 0.3786, 0.7754], ["O", "2i", 0.2638, 0.0286, 0.8887], ["O", "2i", 0.2846, 0.6718, 0.8927], ["O", "2i", 0.3048, 0.235, 0.1973], ["O", "2i", 0.3912, 0.5146, 0.361], ["O", "2i", 0.4122, 0.7927, 0.1027], ["O", "2i", 0.428, 0.8799, 0.3788]], "relaxed_in": "r²SCAN", "starting_structure": "a calculated one from the Materials Project"}, "ground_state": {"method": "r²SCAN", "program": "dft", "energy_above_hull_meV_per_atom": 0, "magnetic_order": "none"}, "notes_on_the_results": {"notes": ["The bands have a gap of 3.61 eV, against a gap of 3.62 eV without spin–orbit coupling.", "Within 0.3 eV of their bottom, the conduction bands have minima at Γ (one valley).", "The sums count the calculated bands' states within 1.2 eV of the band edges, with BoltzTraP2's limit on the Fermi function's argument (fd._FD_XMAX) set to 60. For the second set, our script finds the mean squared velocity at each energy in bins of 0.005 meV, on up to eight randomly shifted k-meshes.", "BoltzTraP2 interpolated the bands from 506 k-points that symmetry leaves distinct, and misses further points near the edges by about 1 meV. The crystal's lattice planes lie up to 9.6 Å apart, so each k-point near a band edge was put on a line of 12 across the zone, at right angles to those planes. As a check, the sums were repeated with lines of half as many, and with a Fourier series that is smoother from one line to the next, each time with other random shifts. That changes the given tables of Seebeck coefficients and conductivities by 3% or less, with a coefficient's size taken as at least 86 μV/K and at most 500.", "A null Seebeck coefficient at one doping is where the Fermi level would lie over 0.5 eV beyond the gap, which wasn't calculated."]}, "run_times": {"this_property": ["r²SCAN+SOC single point with band energies, 3 runs (32 atoms, 18 k-points): from 49 s (bands at 32 k-points) to 94 s (bands at 83 k-points) on 16 vCPUs (AMD EPYC), summing to 3.3 min.", "r²SCAN+SOC single point with band energies, 3 runs (32 atoms, 18 k-points): from 2.4 min (bands at 130 k-points) to 9.4 min (bands at 131 k-points) on 16 vCPUs (Intel Xeon), summing to 18 min.", "BoltzTraP2, band interpolation and Boltzmann transport, 3 runs (32 atoms, 28 bands): from 23 s to 32 s (both of those: 506 irreducible k-points) on 4 vCPUs (AMD EPYC), summing to 80 s.", "BoltzTraP2, band interpolation and search for valleys (32 atoms, 28 bands, 121 irreducible k-points): 3 s on 4 vCPUs (Intel Xeon).", "Together these used 5.7 vCPU-hours."]}}